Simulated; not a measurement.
{"formula": "La2Ga3Al5", "space_group": "Ibam", "property": "orbital make-up of the electronic states", "method": {"name": "r²SCAN, with Löwdin's projections of the states", "program": "our DFT code", "known_error": "In our tests on 61 crystals, our DFT code and VASP agreed within 0.05 eV on a centre and 1 point on a share nine times in ten, but another choice of orbitals often changes a share by 10 to 60% of itself, and typically moves a centre by 0.1 eV, or by 0.3 for an early metal's d and 0.7 for a metal's p."}, "notes": ["Our DFT code projects the states on free atoms' orbitals, made orthogonal by Löwdin's method, and our own script averages over energy, so counts and shares are approximate.", "A shell's centre is the mean energy of the middle 80% of its filled states, over all its element's atoms, and its marks are the means around their 10% and 90% points. Its count includes its share of the bonds, so a formally empty shell has one too.", "Energies are from the Fermi level, and states are counted down to −12 eV, or −17 for La 5d, Ga 4s, Ga 4p and Al 3p. A shell may have gaps between its marks, so its centre is a mean and needn't be a level. Weight in a distant band can pull a mark far out, and the centre too.", "Densities of states are of both spins, and are converged to about 5%, except beside narrow peaks and in dips. Those at the Fermi level are averaged over about 0.1 eV, so beside a steep edge they take in its tail.", "The rest of the states lies in shells that aren't named, such as most elements' outer s, or in no orbital, as between the atoms. Most metals' empty p shells aren't projected on, so their neighbours' counts and shares take in part of that weight.", "The d shell of La is wide enough to take in part of the neighbours' states, so its weight in the filled states and at the Fermi level can be too high.", "The f shell of La is empty in the free atom, so its count is mixed in from other states, and its weight in the filled states and at the Fermi level depends much on the projection."], "structure": {"cell": {"a": 10.808, "b": 12.398, "c": 6.17}, "sites": [["La", "8j", 0.2431, 0.1262, 0], ["Ga", "4a", 0, 0, 0.25], ["Ga", "8j", 0.1403, 0.3811, 0], ["Al", "4b", 0.5, 0, 0.25], ["Al", "8g", 0, 0.2632, 0.25], ["Al", "8j", 0.1259, 0.871, 0]], "relaxed_in": "r²SCAN", "starting_structure": "a calculated one from the Alexandria database"}, "values": {"filled_shells": {"La 5d": {"electrons_per_atom": 2.2, "centre_eV": -2.6, "lower_mark_eV": -7.0, "upper_mark_eV": -0.3}, "La 4f": {"electrons_per_atom": 0.2, "centre_eV": -1.42, "lower_mark_eV": -4.6, "upper_mark_eV": -0.1}, "Ga 4s": {"electrons_per_atom": 1.0, "centre_eV": -7.11, "lower_mark_eV": -9.7, "upper_mark_eV": -2.4}, "Ga 4p": {"electrons_per_atom": 2.2, "centre_eV": -3.45, "lower_mark_eV": -7.2, "upper_mark_eV": -1.1}, "Al 3p": {"electrons_per_atom": 2.0, "centre_eV": -3.77, "lower_mark_eV": -8.3, "upper_mark_eV": -1.1}}, "states_at_the_fermi_level_per_eV_per_atom": 0.52, "mean_states_per_eV_per_atom_in_ranges_from_the_fermi_level": {"−1.5 to 0 eV": 0.3, "−0.3 to 0 eV": 0.44, "0 to 0.3 eV": 0.45, "0 to 1.5 eV": 0.64}, "shares_at_the_fermi_level_percent": {"La 5d": 35, "Al 3p": 22, "Ga 4p": 14, "Ga 4s": 8, "La 4f": 7, "the rest": 14}, "states_at_the_fermi_level_per_eV_per_atom_of_its_element": {"La 5d": 0.9, "La 4f": 0.18, "Ga 4s": 0.13, "Ga 4p": 0.25, "Al 3p": 0.22}}, "ground_state": {"method": "r²SCAN", "program": "our DFT code", "energy_above_hull_meV_per_atom": 25, "magnetic_order": "none"}, "notes_on_the_results": {"notes": ["Within 1.5 eV of the Fermi level the density of states, per eV and atom and averaged over about 0.1 eV, is highest (1.07) at the upper end of that range. Within 1.5 eV of the Fermi level it is lowest (0.19) at −0.60 eV."]}, "run_times": {"this_property": ["Our DFT code, r²SCAN single point with density of states (20 atoms, 7×7×7 k-mesh, 12×12×12 k-mesh for the density of states): 1.7 min on 16 vCPUs (AMD EPYC)."]}}